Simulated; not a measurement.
{"formula": "CaAu0.25Cu0.75In2", "space_group": "Cmcm", "property": "random alloy", "of": {"alloy": "CaAu1-xCuxIn2", "x": 0.75}, "method": {"name": "r²SCAN on a special quasirandom cell of 64 atoms, at 0 K and without the entropy of mixing", "program": "The DFT code, and icet 4.0 for the arrangement", "known_error": "We have no test on such alloys, and in our tests on eight alloys of two metals, the mixing energy missed the measured or fitted one by 17 meV per atom on average, and by 48 in Cu–Au."}, "notes": ["Neither end member was found to have moments, and the cell was calculated without spin.", "The cell holds only 4 Au atoms, so it is a rough stand-in for a random alloy.", "The distances are means over each shared site's 9 nearest atoms.", "The formation energy is relative to fcc Ca, fcc Au, fcc Cu and tetragonal In."], "values": {"mixing_energy_meV_per_atom": 2.5, "interaction_parameter_eV_per_shared_site": 0.053, "formation_energy_eV_per_atom": -0.462, "density_g_per_cm3": 6.76, "volume_Å3_per_atom": 22.52, "volume_above_vegards_law_percent": 0.1, "mean_nearest_neighbour_distances_Å": {"Ca–Au": 3.18, "Ca–Cu": 3.17, "Au–In": 2.84, "Cu–In": 2.75}}, "structure": {"cell": {"a": 4.463, "b": 10.796, "c": 7.476}, "sites": [["Ca", "4c", 0, 0.0689, 0.25], [{"Au": 0.25, "Cu": 0.75}, "4c", 0, 0.7855, 0.25], ["In", "8f", 0, 0.358, 0.0513]], "relaxed_in": "r²SCAN", "starting_structure": "one between the relaxed CaAuIn2 and CaCuIn2, both begun in the structure of CaAuIn2, which is a measured one from the Crystallography Open Database"}, "ground_state": {"method": "r²SCAN", "program": "dft", "energy_above_hull_meV_per_atom": 32}, "notes_on_the_results": {"notes": ["Among measured and predicted phases the hull is of CaIn2 (P6_3/mmc), CaAuIn2 (Cmcm) and Cu, and lies 30 meV per atom below the end members in this structure, from which the mixing energy is taken.", "The mixing energy takes the end members on the cell's own k-points, and would be 2.1 meV per atom with them on their usual meshes. In our tests on small cells of metals, the k-points left errors of up to 4 meV per atom in the mixing energy.", "The structure is the supercell's average, in CaAuIn2's symmetry, and the atoms lie up to 0.12 Å from its sites. A learned potential took the relaxation's first steps, and DFT finished it."]}, "run_times": {"this_property": ["r²SCAN single point, 4 runs (8 atoms): from 7 s (192 k-points, light settings) to 17 s (192 k-points, spin-polarised, light settings) on 4 vCPUs (AMD EPYC), summing to 47 s.", "r²SCAN relaxation (8 atoms, 240 k-points, 4 steps): 9 s on 16 vCPUs (AMD EPYC).", "r²SCAN single point with band energies (8 atoms, 240 k-points, bands at 217 k-points): 10 s on 16 vCPUs (AMD EPYC).", "r²SCAN single point with density of states (8 atoms, 108 k-points, 864-point k-mesh for the density of states): 15 s on 4 vCPUs (AMD EPYC).", "r²SCAN+SOC single point with density of states (8 atoms, 108 k-points, 864-point k-mesh for the density of states): 27 s on 16 vCPUs (AMD EPYC).", "The learned potential PET-MAD, first guess at the structure, which DFT may not use (8 atoms): 12 s on 4 vCPUs (AMD EPYC).", "r²SCAN single point, 4 runs (8 atoms): from 8 s (75 k-points, spin-polarised) to 15 s (192 k-points, spin-polarised, light settings) on 4 vCPUs (Intel Xeon), summing to 45 s.", "r²SCAN single point, 3 runs: from 28 s (8 atoms, 640 k-points) to 5.0 min (64 atoms, 80 k-points) on 16 vCPUs (AMD EPYC), summing to 5.9 min.", "r²SCAN relaxation, 3 runs: from 11 s (8 atoms, 240 k-points, 5 steps) to 4.0 min (64 atoms, 36 k-points, 4 steps) on 16 vCPUs (AMD EPYC), summing to 4.4 min.", "r²SCAN single point with band energies (8 atoms, 240 k-points, bands at 244 k-points): 8 s on 16 vCPUs (AMD EPYC).", "The learned potential PET-MAD, relaxations of the shaken end members, with the choice of their supercell (64 atoms): 34 s on 4 vCPUs (Intel Xeon).", "icet and the learned potential PET-MAD, search for a special quasirandom structure, and its relaxation to start DFT from (64 atoms): 32 s on 4 vCPUs (Intel Xeon).", "Together these used 3.2 vCPU-hours.", "Of these, the runs added for a random alloy's supercell (methods run: r²SCAN, a learned potential) used 3.1 vCPU-hours.", "A calculation may also rest on runs that weren't added for it.", "Its runs, timed or not, include those on its pure end members."]}}